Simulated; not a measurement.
{"step": "CH3C* → CH2C* + H*", "face": "HfN(100)", "about": "Part of a network of reactions for the thermal atomic layer deposition of HfN on itself. The slab was cut from the crystal at rev-vdW-DF2's lattice (a = 4.529 Å), and is 6.9 Å thick, with its lowest 50% of atoms held and Hf and N outermost. In rev-vdW-DF2 it had the lowest surface energy of 6 endings with the film's own formula, of 6 low-index faces that aren't polar, each in its smallest cell. In rev-vdW-DF2's tests of this slab with Cl, CO and an adatom, a finer k-mesh than the energies' moved an energy of adsorption by up to 0.02 eV (1.1%), a wider cell (where the site was the same) by 0.01 eV (0.6%), and more held layers by 0.07 eV (3.0%), where the percentages are of those energies' mean size. Its low work function can bring the program's warning of density in the vacuum, but 7.5 Å more vacuum moved the energies of NH₃, NH₂ and Br by at most 0.001 eV (0.1% of their binding). Vibrations are taken on a rigid slab, so by the reduced mass the stretch of a bond to one of its N, other than H's, can be a quarter or more too low.", "method": "Plane-wave PAW DFT in our DFT code. rev-vdW-DF2 made the structures and vibrations, from starts that learned potentials proposed, and r²SCAN+rVV10, optB88-vdW and RPBE are single points on those structures. optB88-vdW is close kin to rev-vdW-DF2, so their agreement shows little, and RPBE has no dispersion, so it binds large fragments too weakly. A star marks what is adsorbed. Each fragment is alone in its cell on a clean face, where a film that grows is crowded and rough. Energies are electronic, with no zero-point energy unless they say so. The slab is Hf40N40, with its lowest 40 atoms held, in a cell of 1.03 nm² by 25 Å, with a dipole correction. Its k-mesh is 2×2 shifted for structures and 3×3 for energies, which are extrapolated from a Gaussian smearing of 0.2 eV. Each energy had a search for lower electronic states. rev-vdW-DF2's also tested for a magnet, and the other methods have spin only where it found one. Wavenumbers are with the slab held still, so by the reduced mass the stretch of a bond to one of its atoms is too low, by up to about half where that atom is much the lighter. Reactants and products are each at their lowest found, and apart, from runs that aren't among those timed here. Atoms count as bonded within 1.22 times the sum of their covalent radii plus 0.1 Å, and hollows of different stacking aren't told apart.", "search": "The learned potential PET-MAD began 18 scans and 40 guesses with the bonds half made, and refined the lowest, which it also tried at 24 other places. Another learned potential climbed from 32 copies of the lowest tops. DFT tried 2 of the lowest paths, and a lower one may exist. Moves between sites and conformers are taken to be faster than the step. One calculator jumped between all these structures, which is the likely cause of any warning on its trajectory's energy.", "known_errors": ["Against 15 barriers of small molecules on Ru, Rh, Ir and NiAl, derived from measurements (three are those of functionals that match molecular beams, one of them RPBE), the mean absolute error was 0.41 eV (46% of the mean size) in rev-vdW-DF2, 0.50 (55%) in r²SCAN+rVV10, 0.35 (39%) in optB88-vdW and 0.16 (18%) in RPBE. On average rev-vdW-DF2 put the 7 from the gas 0.56 eV (77%) too low, the 5 splittings on the surface 0.29 eV (31%) too low and the 3 recombinations 0.28 eV (22%) too high. In rev-vdW-DF2, 29 differences between them of over 0.2 eV (0.87 on average) were 58% off, and 86% had the right sign. So rev-vdW-DF2 missed our pass mark (0.2 eV and 25%, with differences under 50% off and 85% right in sign). RPBE met it. Trends between faces are barely tested. No measured case had a halogen, a precursor or a large ligand, or was on Mo or a silicide.", "A random 162 steps were searched again on PET-MAD alone, about three times as hard and from another seed. In rev-vdW-DF2 its top was over 0.1 eV lower (about 14% of a typical barrier) in 24, and that much higher in 11. Only 10 of the lower ones were converged saddles that lead to the products, and those were at most 0.5 eV lower.", "As a test of the program alone, VASP made r²SCAN+rVV10 single points on the same structures for 1099 steps of smaller fragments without spin. Its barriers differed from our DFT code's by a mean 0.004 eV (0.6% of their mean size), and by at most 0.03."], "outcome": "The top is a saddle that was converged on DFT's forces, with a negative curvature along its mode. DFT relaxations from its two sides gave the structures before and after it. Those could stop at 0.05 eV/Å, so either may be a shelf and no true minimum.", "top_above_the_reactants_eV": {"rev-vdW-DF2": 0.66, "r²SCAN+rVV10": 0.67, "optB88-vdW": 0.66, "RPBE": 0.75, "range": "0.09 eV, 13% of their mean size (0.01 eV without RPBE)"}, "reaction_energy_eV": {"rev-vdW-DF2": -0.07, "r²SCAN+rVV10": -0.37, "optB88-vdW": -0.29, "RPBE": -0.23, "range": "0.30 eV, 125% of their mean size (0.30 eV without RPBE)", "signs": "agree"}, "rates": {"about": "By transition-state theory, at kT/h over the highest in free energy of the top and the two sides, with no tunnelling, diffusion or count of equivalent paths. Where two fragments meet, a constant is per site, and is to be multiplied by both coverages. The adsorbate's atoms vibrate harmonically on a rigid slab, with imaginary modes and those under 50 cm⁻¹ raised to that, which understates the entropy of what is loosely bound.", "°C": [200, 300, 400], "forward": {"rev-vdW-DF2_zero_point_change_to_the_top_eV": -0.11, "rev-vdW-DF2_prefactor_over_the_top_at_300_°C_per_s": "2.1e+12", "log10_rate_constant_per_s": {"rev-vdW-DF2": [6.5, 7.6, 8.3], "r²SCAN+rVV10": [6.4, 7.5, 8.2], "optB88-vdW": [6.5, 7.6, 8.3], "RPBE": [5.5, 6.7, 7.6], "range": [1.0, 0.9, 0.7], "range_without_RPBE": [0.1, 0.1, 0.1]}}, "backward": {"rev-vdW-DF2_zero_point_change_to_the_top_eV": 0.08, "rev-vdW-DF2_prefactor_over_the_top_at_300_°C_per_s": "2.1e+12", "log10_rate_constant_per_s": {"rev-vdW-DF2": [3.8, 5.3, 6.3], "r²SCAN+rVV10": [0.5, 2.6, 4.0], "optB88-vdW": [1.5, 3.4, 4.7], "RPBE": [1.1, 3.0, 4.4], "range": [3.3, 2.7, 2.3], "range_without_RPBE": [3.3, 2.7, 2.3]}}}, "in_rev-vdW-DF2": {"apart": {"CH3C*": "C to 2 Hf and 1 N", "CH2C*": "C to 2 Hf; C to 1 Hf; H to 1 Hf", "H*": "H to 1 Hf"}, "along_the_path": {"before": {"eV_against_the_top_on_the_structures_mesh": -0.64, "parting_C2–H5_Å": 1.12, "bonded": "C to 2 Hf and 1 N"}, "top": {"eV_against_the_top_on_the_structures_mesh": 0.0, "parting_C2–H5_Å": 1.67, "bonded": "C to 2 Hf and 1 N; C to 1 Hf; H to 1 Hf"}, "after": {"eV_against_the_top_on_the_structures_mesh": -0.38, "parting_C2–H5_Å": 2.9, "bonded": "C to 2 Hf and 1 N; C to 1 Hf; H to 2 Hf"}}, "at_the_top": {"bonds_to_the_slab_Å": {"C1–N(s)": [1.47], "C1–Hf(s)": [2.2, 2.37], "C2–Hf(s)": [2.53], "H5–Hf(s)": [1.95]}, "own_bonds_Å": {"C1–C2": 1.41, "C2–H3": 1.1, "C2–H4": 1.09}, "bader_charge_e": -0.74, "bader_charges_e": {"C1": -0.33, "C2": -0.12, "H3": -0.01, "H4": 0.04, "H5": -0.33}, "work_function_eV": {"clean": 2.87, "with_it": 2.94}, "d_band_centre_of_the_bonded_atoms_when_clean_eV": 1.44, "largest_move_of_a_slab_atom_Å": 0.25, "wavenumbers_cm-1": "707i 209 254 366 468 531 591 909 1037 1063 1256 1412 1475 2894 3075", "structure_Å": "C1 0.00 0.00 1.23; C2 -0.30 0.93 2.25; H3 0.31 1.84 2.40; H4 -0.70 0.52 3.18; H5 -1.69 1.81 2.00; Hf(s) -1.56 1.39 0.10; Hf(s) -0.58 -1.69 -0.06; N(s) 0.60 0.51 -0.02"}}, "run_times": ["a search for a fragment's poses with the learned potential PET-MAD (85 atoms): 130 s on 16 vCPUs (Intel Xeon).", "a search for a step's saddles with the learned potential PET-MAD (85 atoms): 688 s on 16 vCPUs (Intel Xeon).", "rev-vdW-DF2 search for a saddle and its ends in our DFT code, with the learned potential PET-MAD choosing the steps (85 atoms): 3,345 s on 16 vCPUs (Intel Xeon).", "rev-vdW-DF2 relaxation of a slab in our DFT code (80 atoms): 41 s on 16 vCPUs (AMD EPYC).", "rev-vdW-DF2 single point on a slab in our DFT code, with a search for lower electronic states, 3 runs (80 to 85 atoms): 50 to 713 s each on 16 vCPUs (AMD EPYC, Intel Xeon).", "r²SCAN+rVV10 single point on a slab in our DFT code, with a search for lower electronic states, 2 runs (80 to 85 atoms): 185 to 302 s each on 16 vCPUs (AMD EPYC, Intel Xeon).", "optB88-vdW single point on a slab in our DFT code, with a search for lower electronic states, 2 runs (80 to 85 atoms): 68 to 106 s each on 16 vCPUs (AMD EPYC, Intel Xeon).", "RPBE single point on a slab in our DFT code, with a search for lower electronic states, 2 runs (80 to 85 atoms): 60 s each on 16 vCPUs (AMD EPYC).", "searches for saddles and their ends with a learned potential, and not DFT (85 atoms): 27 s on one shared H100.", "rev-vdW-DF2 force constants of an adsorbate by finite differences in our DFT code (85 atoms): 527 s on 16 vCPUs (AMD EPYC)."]}